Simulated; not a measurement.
{"formula": "Mn3NiP2", "space_group": "Pmc2_1", "property": "relaxed structure and formation energy", "method": {"name": "r²SCAN", "program": "dft", "known_error": "On magnetic metals in our tests, it missed measured formation enthalpies by 0.08 eV per atom and volumes by 2% on average. Its competing phases and elements may have used any of our builds. Put on one zero, their energies agreed within 0.13 meV per atom in nine of ten, but about one magnetic run in fifty ended in another state."}, "notes": ["A learned potential took the relaxation's first steps, and DFT finished it. No distortion of lower symmetry was looked for, except any that an order of spins or orbitals brings, so the crystal may be unstable against one.", "The hull is built from a list of measured and predicted phases of these elements, in the same method. Most of those were relaxed by a learned potential and then loosely by DFT, which in a few left the potential's cell as it was.", "In our tests the cohesive energies of 22 transition metals missed by 0.4 eV per atom on average, and a compound carries its elements' errors in proportion.", "The states at the Fermi level are averaged over about 0.1 eV.", "A label such as Mn1 counts that element's sites, in the structure's order.", "Our list of phases has no other structure of this formula, so none was compared.", "The relaxed crystal is itself among the listed phases, one from the Materials Project.", "r²SCAN can give a metal moments that are too large, or that the real one lacks, and can choose the wrong order.", "r²SCAN's large moments on Mn made several metals' volumes over 5% too large in our tests."], "structure": {"cell": {"a": 3.596, "b": 6.905, "c": 6.117}, "sites": [["Mn", "2a", 0, 0.0789, 0], ["Mn", "2a", 0, 0.3162, 0.3888], ["Mn", "2b", 0.5, 0.4186, 0.0549], ["Ni", "2b", 0.5, 0.1846, 0.6717], ["P", "2a", 0, 0.3715, 0.7666], ["P", "2b", 0.5, 0.1225, 0.2937]], "relaxed_in": "r²SCAN", "before_relaxation": {"source": "a calculated one from the Materials Project", "space_group": "Pmc2_1", "cell": {"a": 3.599, "b": 6.905, "c": 6.117}, "sites": [["Mn", "2a", 0, 0.0791, 0], ["Mn", "2a", 0, 0.3161, 0.3883], ["Mn", "2b", 0.5, 0.4187, 0.0546], ["Ni", "2b", 0.5, 0.1844, 0.6715], ["P", "2a", 0, 0.3715, 0.7663], ["P", "2b", 0.5, 0.1224, 0.2935]]}}, "values": {"formation_energy_eV_per_atom": -0.608, "energy_above_hull_meV_per_atom": 0, "cohesive_energy_eV_per_atom": 4.13, "band_gap_eV": 0.0, "states_at_fermi_level_per_eV_per_atom": 0.16, "unenhanced_sommerfeld_coefficient_mJ_per_K2_per_mol_of_atoms": 0.37, "density_g_per_cm3": 6.24, "volume_Å3_per_atom": 12.66, "magnetic_order": "ferrimagnetic", "kind_of_order_is_decided_in_this_method": true, "net_moment_μB_per_formula_unit": 4.99, "dimensions_of_bonding": 3, "is_polar": true, "nearest_neighbours_Å": {"Ni–P": 2.25, "Mn–P": 2.28}, "neighbours": {"Mn1": "5 P (1 at 2.47, 2 at 2.56 and 2 at 2.60 Å), 4 Ni (2 at 2.77 and 2 at 2.79 Å) and 4 Mn (1 at 2.81, 1 at 2.89 and 2 at 2.98 Å)", "Mn2": "4 P (1 at 2.28, 2 at 2.32 and 1 at 2.34 Å), 2 Ni at 2.66 Å and 6 Mn (2 at 2.76, 3 at 2.81 and 1 at 2.89 Å) [MnP₄ tetrahedron, angles 100 to 118°]", "Mn3": "5 P (1 at 2.51, 2 at 2.54 and 2 at 2.65 Å), 6 Mn (2 at 2.76, 2 at 2.81 and 2 at 2.98 Å) and 2 Ni at 2.83 and 2.85 Å", "Ni": "4 P (1 at 2.25, 2 at 2.29 and 1 at 2.35 Å) and 8 Mn at 2.66 to 2.85 Å [NiP₄ tetrahedron, angles 99 to 117°]", "P1": "7 Mn at 2.28 to 2.65 Å and 2 Ni at 2.29 Å", "P2": "2 Ni at 2.25 and 2.35 Å and 7 Mn at 2.32 to 2.60 Å"}, "shortest_distances_of_other_pairs_Å": {"Ni–Ni": 3.6}, "lowest_mixture_of_other_formulas": [{"formula": "Mn2P", "space_group": "Pnma", "share_of_atoms": 0.5, "formation_energy_eV_per_atom": -0.553, "structure_is_by_analogy": true}, {"formula": "MnNiP", "space_group": "Pnma", "share_of_atoms": 0.5, "formation_energy_eV_per_atom": -0.64, "structure_is_from": "the Materials Project"}], "energy_above_that_mixture_meV_per_atom": -11}, "notes_on_the_results": {"notes": ["Through its 5 P, Mn1 shares edges with 8 Mn and 4 Ni, and corners with 14 Mn (Mn–P–Mn 116 to 142°) and 2 Ni. Through its 4 P, Mn2 shares edges with 6 Mn and 2 Ni, and corners with 12 Mn (Mn–P–Mn 102 to 142°) and 4 Ni. Through its 5 P, Mn3 shares edges with 10 Mn and 2 Ni, and corners with 10 Mn (Mn–P–Mn 135 to 139°) and 6 Ni. Through its 4 P, Ni shares edges with 8 Mn, and corners with 12 Mn and 4 Ni (Ni–P–Ni 104 to 120°).", "The formation energy is relative to antiferromagnetic δ-Mn (lower in r²SCAN than its usual form), ferromagnetic fcc Ni and black P (measured enthalpies usually start from red P or else from white P, which lies higher).", "The Mn₂P in the mixture lies 18 meV per atom below a measured form, which is in space group P-62m (COD 1539073).", "Its electrons could fill whole bands, but these overlap the next by at least 0.76 eV."]}, "run_times": {"relaxation_and_ground_state": ["r²SCAN single point, 2 runs (12 atoms, spin-polarised): 18 s (60 k-points) and 22 s (72 k-points) on 4 vCPUs (AMD EPYC).", "r²SCAN single point, 70 runs (spin-polarised): from 9 s (12 atoms, 320 k-points, light settings) to 44 s (24 atoms, 180 k-points, light settings) on 16 vCPUs (AMD EPYC), summing to 27 min.", "r²SCAN relaxation, 13 runs (spin-polarised): from 20 s (12 atoms, 240 k-points, 3 steps) to 71 s (24 atoms, 140 k-points, 6 steps) on 16 vCPUs (AMD EPYC), summing to 7.7 min.", "r²SCAN single point with band energies (12 atoms, 588 k-points, bands at 256 k-points, spin-polarised): 45 s on 16 vCPUs (AMD EPYC).", "Together these used 9.6 vCPU-hours."]}}